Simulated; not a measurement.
{"formula": "ZnVAsO6", "space_group": "P-31c", "property": "effective masses", "method": {"name": "r²SCAN without spin–orbit coupling or phonons, as the bare bands' conductivity masses, averaged over each edge's carriers at 300 K", "program": "The DFT code and BoltzTraP2 26.3.1", "known_error": "In our tests against HSE06 with spin–orbit coupling, r²SCAN's mean masses were 8% off for the electrons of 12 semiconductors and 13% off for the holes of nine, which were mostly too light."}, "notes": ["A carrier's mass is the harmonic mean over directions.", "The distance to the next band is the least at one k-point, among the states within 0.1 eV of the edge.", "Coordinates of k are in the reciprocal axes of the conventional cell.", "The remaining notes are on the crystal's structure and ground state.", "The gap in r²SCAN is typically 20 to 30% too narrow, by our tests."], "values": {"electron_mass_mₑ": 1.1, "electron_masses_by_direction_mₑ": {"in the ab plane": 0.79, "along c": 8.2}, "electron_density_of_states_mass_mₑ": 1.5, "effective_density_of_conduction_states_at_300_K_per_cm3": 4.8e+19, "conduction_bottom_at": "Γ", "distance_to_the_next_conduction_band_eV": 0.0, "hole_mass_mₑ": 2.2, "hole_masses_by_direction_mₑ": {"in the ab plane": 3.9, "along c": 1.2}, "hole_density_of_states_mass_mₑ": 9.9, "effective_density_of_valence_states_at_300_K_per_cm3": 7.8e+20, "valence_top_at": "near k = (0.3, 0, 0)", "distance_to_the_next_valence_band_eV": 0.08}, "structure": {"cell": {"a": 4.841, "c": 8.911}, "sites": [["Zn", "2b", 0, 0, 0], ["V", "2c", "1/3", "2/3", 0.25], ["As", "2d", "2/3", "1/3", 0.25], ["O", "12i", 0.0069, 0.3661, 0.6368]], "relaxed_in": "r²SCAN", "starting_structure": "a calculated one from the Alexandria database"}, "ground_state": {"method": "r²SCAN", "program": "dft", "energy_above_hull_meV_per_atom": 81, "magnetic_order": "none"}, "run_times": {"this_property": ["r²SCAN single point with band energies, 2 runs (18 atoms, 75 k-points): 4 s (bands at 1 k-point) and 16 s (bands at 50 k-points) on 4 vCPUs (AMD EPYC).", "r²SCAN single point with band energies, 4 runs (18 atoms, 75 k-points): from 8 s (bands at 267 k-points) to 19 s (bands at 320 k-points) on 16 vCPUs, summing to 53 s.", "BoltzTraP2, band interpolation and Boltzmann transport (18 atoms, 7 bands, 565 irreducible k-points): 11 s on 4 vCPUs (AMD EPYC).", "Together these used 16 vCPU-minutes."]}}